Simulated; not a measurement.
{"formula": "KNiPaTe3", "space_group": "P2_1/m", "property": "electric field gradients and quadrupole couplings", "method": {"name": "r²SCAN+rVV10", "program": "our DFT code", "known_error": "In our tests on 74 crystals, none a known magnet or with a U, 83 quadrupole couplings lay typically 10% from the measured ones, but small ones can be far off, and in four salts with nearly degenerate d orbitals Fe's Mössbauer splittings were mostly 1.6 to 3 times too large."}, "notes": ["The gradients are for atoms at rest. Vzz is the tensor's principal value of largest size. A coupling is the size of eQVzz/h, for the isotope's tabulated quadrupole moment Q (Stone, IAEA, INDC(NDS)-0833, 2021). A site's number counts its element's sites in the structure's order.", "Spin–orbit coupling is left out, which can move the gradients at and beside Pa and Te. In our tests it moved some heavy elements' by next to nothing, and Bi's in Bi₂Se₃ by over half.", "The gradient at Ni is less sure than the known error says. In our repeats of gradients over 0.3 × 10²¹ V/m² that passed our other checks, our DFT code's and VASP's sizes differed by over a quarter at 17 of 48 sites of Ni and 12 of 44 of Ir, against 4% of all others.", "The gradients are those of the magnetic state, whose order, uneven filling of the orbitals or slight distortion can give a site a gradient or an asymmetry that the structure's symmetry forbids. Where it makes a site's atoms differ, the largest is given. An NQR line leaves out the hyperfine field of that order, which would split it.", "The remaining notes are on the crystal's structure and ground state.", "Few compounds of Pa have been made, so a missing competing phase is likelier than usual.", "A partly filled 5f shell has several states in r²SCAN, and a calculation can end in one that is up to 0.1 eV per atom above the lowest, with another gap and another ranking of the magnetic orders. In our tests, r²SCAN's volumes for metals with moments on uranium, plutonium or americium ran from 6% too small to 15% too large.", "The ground state's moments on protactinium are the spins alone, without the orbital moments that spin–orbit coupling brings. The real moments on protactinium, and their order, may be quite different, and in many such metals they vanish.", "DFT can miss strong correlation in the 5f bands of protactinium, so the real states at the Fermi level may be quite different."], "caution": "Some of these results are doubtful; see the notes after them.", "structure": {"cell": {"a": 9.59, "b": 4.145, "c": 10.261, "beta": 111.69}, "sites": [["K", "2e", 0.2256, 0.25, 0.2641], ["Ni", "2e", 0.1104, 0.25, 0.6362], ["Pa", "2e", 0.7028, 0.25, 0.1715], ["Te", "2e", 0.0894, 0.25, 0.8744], ["Te", "2e", 0.5433, 0.25, 0.8427], ["Te", "2e", 0.8165, 0.25, 0.4778]], "relaxed_in": "r²SCAN+rVV10", "starting_structure": "a calculated one from the Alexandria database"}, "values": {"sites": {"K": {"Vzz_1e21_V_per_m2": -0.6, "asymmetry": 0.73, "Vzz_axis": "at 36° to its shortest bond (to Te)", "isotope": "39K", "quadrupole_coupling_size_MHz": 0.868, "highest_NQR_line_MHz": 0.471}, "Ni": {"Vzz_1e21_V_per_m2": 4.48, "asymmetry": 0.62, "isotope": "61Ni", "quadrupole_coupling_size_MHz": 17.5, "highest_NQR_line_MHz": 9.31}, "Pa": {"Vzz_1e21_V_per_m2": null}, "Te1": {"Vzz_1e21_V_per_m2": 19.1, "asymmetry": 0.11}, "Te2": {"Vzz_1e21_V_per_m2": -1.71, "asymmetry": 0.99}, "Te3": {"Vzz_1e21_V_per_m2": -20.3, "asymmetry": 0.82}}}, "ground_state": {"method": "r²SCAN+rVV10", "program": "our DFT code", "energy_above_hull_meV_per_atom": 60, "magnetic_order": "ferrimagnetic", "kind_of_order_is_decided_in_this_method": false}, "notes_on_the_results": {"notes": ["In 10²¹ V/m², Vzz comes out as +11.5 (asymmetry 0.23) at Pa. That isn't given as a value, since the f shell may be partly filled, and this calculation can't be relied on for which of its orbitals are filled.", "At Ni, Te1, Te2 and Te3, a coarser mesh of k-points may change the gradient by up to a quarter, or by 0.04 × 10²¹ V/m² where it is small.", "Where the asymmetry is near 1, Vzz's sign and axis say little.", "The remaining notes are on the crystal's structure and ground state.", "DFT often gives a metal weak moments that the real one lacks, so this one's may not be real.", "Spin–orbit coupling takes the ground state's density of states at the Fermi level from 0.33 to 0.49 per eV per atom.", "Spin–orbit coupling takes the ground state's largest spin moment from 0.32 to 0.20 μB."]}, "run_times": {"this_property": ["Our DFT code, r²SCAN+rVV10 single point with electric field gradients, 2 runs (12 atoms, spin-polarised): 66 s (240 k-points) and 5.9 min (528 k-points) on 16 vCPUs."]}}